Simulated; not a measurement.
{"formula": "BeSnAsP", "space_group": "I2_12_12_1", "property": "point defect", "of": {"defect": "Tb on Sn's site"}, "method": {"name": "HSE06 supercell at one k-point, with the atoms held where r²SCAN left them after a search in PBEsol, and corrected for its size, with the 4f electrons of Tb held in the core, as many as Tb³⁺ has", "program": "VASP 6.6.1, with our DFT code for the band gap and the permittivities, and pydefect 0.10.1 for the correction", "known_error": "This sort of defect wasn't checked systematically, but donors' levels deeper than 0.1 eV were 0.3 eV from measured ones on average, and anion vacancies' 0.5 eV; any level at which the 4f shell of Tb gains or loses an electron is missing, and so is any charge that needs one."}, "notes": ["Charges from +1 to −1 were calculated, in a supercell of 48 atoms whose images lie 10.3 Å apart. There, at one mean-value k-point, away from Γ, VASP relaxed eight defect structures with PBEsol, and then, with r²SCAN, the best at each charge that the defect held. A relaxation stops, often at its first step in the second functional, once it is predicted to gain under 4 meV more in the first or 8 meV in the second, and that gain is counted. One that runs out of steps may have up to 50 meV left. The size correction (after Kumagai and Oba) uses a static permittivity of 12.4 to 12.6 by axis.", "The 4f electrons of Tb are held in the core, so any band edge, level or trapping that they would bring is left out.", "Only the nearest neighbours are listed, so longer bonds may be left out.", "A shallow level's depth isn't the hybrid's own, since the model takes its mass and permittivity from the study in r²SCAN."], "caution": "Some of these results are doubtful; see the notes after them.", "structure": {"cell": {"a": 5.509, "b": 5.508, "c": 11.087}, "sites": [["Be", "4c", 0, 0.25, 0.1321], ["Sn", "4c", 0, 0.25, 0.6268], ["As", "4b", 0.25, 0.443, 0], ["P", "4a", 0.2026, 0, 0.25]], "relaxed_in": "r²SCAN", "starting_structure": "a calculated one from the Open Quantum Materials Database"}, "values": {"host_band_gap_eV": 1.38, "stable_charges": [0, -1], "transition_levels": [{"charges": "0/-1", "above_valence_band_eV": 0.03, "below_conduction_band_eV": 1.35, "kind": "shallow acceptor"}]}, "ground_state": {"method": "r²SCAN", "program": "our DFT code", "energy_above_hull_meV_per_atom": 8, "magnetic_order": "none"}, "notes_on_the_results": {"notes": ["VASP then ran HSE06 on two of the defect's structures and on the perfect cell, with the atoms held. Those are the states that were stable in r²SCAN or might become so, and the hybrid hasn't tested any other charge. The valence-band top is the perfect cell's highest level, moved by r²SCAN's step from its k-point to the true top, and the gap of 1.4 eV is HSE06's by our DFT code. These values leave out spin–orbit coupling, which narrows the ground state's gap by 0.04 eV.", "As the Fermi level rises through the gap, the defect's charge goes from 0 to −1. (0/−1) is shallow: no deeper state of its hole was found, and a hydrogen-like model with a calculated band mass of 0.3 free-electron masses binds it by roughly 0.026 eV. No positive state was found to be stable in the gap.", "Counting from the valence-band top, the study from r²SCAN's energies, in the same gap, has (0/−1) shallow, about 0.026 eV from the valence-band top by a hydrogen-like model.", "At a charge of −1, it has 2 P at 2.66 Å and 2 As at 2.72 Å, where Sn had 2 P at 2.54 Å and 2 As at 2.59 Å.", "In HSE06 some of the charge is in a band at a charge of 0, so that state is left out.", "These further numbers aren't settled. A state at a charge of 0 isn't counted, since some of the charge is in a band. If it is counted, then by HSE06's own states, at 0 and −1, (0/−1) lies 0.02 eV inside the valence band. The energy of so spread a hole depends on the cell. At its one k-point, the perfect crystal's highest filled level lies 0.30 eV below the valence-band top, and the hole gains up to 0.13 eV by exchange with itself.", "The remaining notes are on the crystal's structure and ground state.", "At its size, the gap in r²SCAN is typically 20 to 40% too narrow, by our tests, and can be under half the real one."]}, "run_times": {"this_property": ["Our DFT code, r²SCAN single point (8 atoms, 48 k-points): 8 s on 4 vCPUs (AMD EPYC).", "Our DFT code, HSE06 single point with band energies (8 atoms, 5×5×5 k-mesh, bands at 4 k-points): 99 s on 16 vCPUs (AMD EPYC).", "Our DFT code, r²SCAN single point with band energies (8 atoms, 128 k-points, bands at 4 k-points): 10 s on 4 vCPUs (AMD EPYC).", "Our DFT code, r²SCAN DFPT Γ-point phonons, permittivity and Born charges with their ground state (8 atoms, 128 k-points, 432-point k-mesh for the density and further k-points of its own for the field's response): 3.2 min on 16 vCPUs (AMD EPYC).", "pydefect, finite-size charge corrections, 8 runs: 2 to 3 s each on 4 vCPUs, summing to 18 s.", "Its runs, timed or not, include those on the perfect crystal, and the semilocal search for the defect's structures."]}}